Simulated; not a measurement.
{"material": "amorphous Ge₁₄S₅₀Se₃₆", "nominal_atomic_percent": {"Ge": 14.0, "S": 50.0, "Se": 36.0}, "how_its_cells_were_made": "A learned potential (a NEP) cooled 6 melts of about 100 atoms (starting temperature 1200 K) at 0.7 K/ps, under 0.3 GPa, and another, PET-MAD, annealed them. VASP, in r²SCAN+rVV10 without spin, then relaxed each glass's atoms and volume at 0 K. The melts were cooled under a load, which was chosen to bring six trial glasses near their measured densities. So fast a quench leaves more disorder than a real glass has, and the composition may really crystallise or unmix.", "cell": "Number 1 of 6. One cell's values scatter about the glass's.", "atoms_in_the_cell": {"Ge": 14, "S": 50, "Se": 36}, "structure": {"method": "A learned potential's quench, last relaxed in r²SCAN+rVV10 by our DFT code.", "cubic_cell_side_angstrom": 14.217, "positions_angstrom": {"Ge": [[13.1, 6.33, 0.2], [7.43, 10.07, 13.41], [9.17, 9.28, 2.2], [2.21, 10.22, 11.22], [9.95, 1.83, 2.92], [3.78, 3.88, 10.08], [0.57, 6.06, 4.78], [5.92, 4.55, 7.27], [4.74, 2.84, 12.69], [12.47, 4.4, 2.81], [11.73, 13.0, 2.75], [0.3, 3.15, 10.25], [7.09, 1.96, 1.09], [11.79, 4.72, 11.62]], "S": [[9.7, 12.31, 3.43], [10.66, 9.49, 0.55], [9.4, 0.18, 8.72], [8.33, 9.28, 9.8], [13.91, 9.35, 9.52], [13.79, 10.53, 2.5], [6.05, 13.14, 4.12], [10.76, 9.55, 7.3], [11.26, 4.85, 6.89], [1.99, 3.48, 8.84], [7.1, 7.65, 9.65], [11.26, 6.43, 5.45], [13.88, 10.43, 7.79], [14.21, 10.64, 11.12], [2.33, 7.99, 11.64], [4.76, 5.53, 8.95], [11.95, 11.19, 7.63], [6.12, 13.08, 6.14], [10.09, 10.35, 3.94], [5.1, 2.13, 10.6], [10.3, 4.01, 3.19], [0.94, 1.8, 11.92], [2.25, 5.82, 6.26], [1.84, 0.07, 3.73], [1.15, 13.92, 9.13], [9.57, 2.27, 11.4], [10.21, 5.19, 10.15], [11.46, 2.54, 12.22], [11.2, 5.97, 13.36], [5.43, 9.22, 7.13], [8.27, 1.29, 4.29], [3.16, 1.62, 3.71], [13.08, 3.21, 1.0], [12.4, 6.56, 2.3], [13.36, 11.96, 3.9], [0.21, 4.51, 0.15], [12.91, 2.15, 9.03], [3.34, 4.51, 12.2], [8.86, 7.24, 3.05], [1.82, 7.99, 13.63], [5.73, 0.31, 0.32], [9.21, 1.29, 0.86], [13.83, 5.2, 10.87], [12.11, 12.77, 0.53], [13.95, 4.01, 4.44], [3.97, 1.34, 14.2], [11.91, 0.92, 3.41], [3.99, 13.08, 11.44], [7.3, 12.08, 12.42], [14.0, 8.28, 13.77]], "Se": [[6.78, 6.98, 11.74], [7.2, 10.37, 1.54], [4.41, 11.72, 3.49], [5.01, 2.4, 6.72], [2.18, 7.92, 6.94], [9.48, 8.94, 12.96], [9.55, 3.61, 6.45], [10.41, 8.64, 9.29], [14.08, 0.96, 7.64], [4.7, 4.93, 2.94], [5.02, 11.87, 9.95], [10.58, 11.87, 11.17], [11.12, 13.82, 9.98], [1.66, 7.03, 2.85], [7.8, 11.78, 6.82], [5.58, 8.79, 12.62], [3.1, 10.79, 9.08], [7.11, 8.07, 6.23], [6.63, 3.75, 13.8], [9.56, 13.35, 6.78], [6.05, 6.13, 5.48], [3.74, 9.19, 5.7], [1.11, 11.39, 1.16], [2.58, 5.06, 1.98], [6.83, 2.73, 3.34], [5.56, 6.82, 1.74], [2.92, 2.69, 5.63], [14.19, 13.44, 0.6], [7.95, 3.79, 8.23], [0.19, 14.08, 11.03], [2.68, 12.53, 4.83], [13.14, 7.45, 5.92], [3.32, 11.53, 12.9], [7.78, 6.32, 1.35], [9.32, 12.77, 12.94], [8.73, 4.3, 11.58]]}}, "density": {"method": "The volume that VASP's r²SCAN+rVV10 gave after the learned potential's quench.", "known_error": "It was about 4% under the measured density in 32 chalcogenide glasses and films.", "g_per_cm3": 3.16}, "thermal_conductivity": {"method": "Calculated by the harmonic theory of Allen and Feldman, in r²SCAN+rVV10 without spin, by our plane-wave PAW DFT code. That relaxed the cell's atoms again at its volume, to 0.003 eV/Å, and found its force constants by perturbation theory, at 300 eV and Γ. They were interpolated to 4×4×4 wavevectors, with the long-ranged forces of the Born charges. A mode's diffusivity sums its couplings to the others by the heat flux, and we gave that sum's delta function a Gaussian's standard deviation of 0.52 meV, which is four spacings of the lower half of the modes. The modes have Bose–Einstein statistics, and the structure is frozen at every temperature. Anharmonicity, the long free paths of sound waves, any electrons' heat and a film's interfaces are left out.", "known_error": "It usually reads low, and it failed its check on changes. For about 35 chalcogenide glasses and films at room temperature, it gave a median of about 0.75 of the measured value, and 0.6 to 1.15 for eight in ten. Most bulk selenides read about 0.7, as did Ge₂Sb₂Te₅, the best-measured film, while one laboratory's films and two Te-rich glasses mostly read high. It followed the changes among bulk Ge–Ga–Se glasses, but among like tellurides it did worse than assuming none. Other temperatures are unchecked, and many such glasses soften or crystallise below 600 K.", "at_300_k_w_per_m_k": 0.127, "along_x_y_and_z_at_300_k_w_per_m_k": [0.158, 0.109, 0.114], "by_temperature_w_per_m_k": {"100 K": 0.115, "150 K": 0.121, "200 K": 0.124, "250 K": 0.126, "300 K": 0.127, "400 K": 0.128, "500 K": 0.129, "600 K": 0.129}}, "dielectric_response": {"method": "Perturbation theory in r²SCAN+rVV10 by our DFT code, on one shifted k-point, with the ions' part from the harmonic modes at Γ. One soft mode can dominate that part in a cell.", "known_error": "These weren't checked against measurements, and defect levels in a quenched cell's gap can inflate them. In 99 chalcogenide cells the electronic constant was a median 6% above that of a method in VASP, and the static one 9%.", "electronic_dielectric_constant": 5.24, "static_dielectric_constant": 6.3, "mean_born_charges_e": {"Ge": 2.45, "S": -0.64, "Se": -0.07}}, "run_times": ["r²SCAN+rVV10 relaxation, perturbation theory with a field and Allen–Feldman sums in our DFT code (100 atoms): 786 s on 16 vCPUs (AMD EPYC)."]}